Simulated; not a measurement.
{"step": "AlH3(N(CH3)3)* → AlH3* + N(CH3)3*", "covered_by": "dmap*, 4 in the cell, or 2.4 a nm²", "abbreviations": {"dmap": "1-dimethylamino-2-propoxide, C5H12NO"}, "face": "NiAl(110)", "about": "Part of a network of reactions for the thermal atomic layer deposition of NiAl on itself. The slab was cut from the crystal at rev-vdW-DF2's lattice (a = 2.881 Å), and is 6.2 Å thick, with its lowest 50% of atoms held and Al and Ni outermost. In rev-vdW-DF2 it had the lowest surface energy of 8 endings of 5 low-index faces that aren't polar, each in its smallest cell, at chemical potentials midway between those of the film's equilibria with its two neighbouring solids. In rev-vdW-DF2's tests of this slab with Cl, CO and an adatom, a finer k-mesh than the energies' moved an energy of adsorption by up to 0.02 eV (1.2%), a wider cell (where the site was the same) by 0.01 eV (1.1%), and more held layers by 0.04 eV (2.9%), where the percentages are of those energies' mean size.", "method": "Plane-wave PAW DFT in our DFT code. rev-vdW-DF2 made the structures and vibrations, from starts that learned potentials proposed, and r²SCAN+rVV10, optB88-vdW and RPBE are single points on those structures. optB88-vdW is close kin to rev-vdW-DF2, so their agreement shows little. RPBE has no dispersion, so it binds large fragments too weakly, to the slab and to each other. A star marks what is adsorbed. Energies are electronic, with no zero-point energy unless they say so. PET-MAD ran with D3 dispersion. The slab is Al56Ni56, with its lowest 56 atoms held, in a cell of 1.64 nm² by 27.5 Å, with a dipole correction. Its k-mesh is 2×2 shifted for structures and 3×3 for energies, which are extrapolated from a Gaussian smearing of 0.2 eV. Each energy had a search for lower electronic states. rev-vdW-DF2's also tested for a magnet, and the other methods have spin only where it found one. In a bond or a structure the slab's atoms are marked (s) and the layer's (l), and z is from the slab's highest atom under the layer alone. Atoms count as bonded within 1.22 times the sum of their covalent radii plus 0.1 Å, and hollows of different stacking aren't told apart. Wavenumbers are with the slab held still, so by the reduced mass the stretch of a bond to one of its atoms is too low, by up to about half where that atom is much the lighter. The layer is held still too, so the stretch of a heavy atom's bond to one of its light atoms can be several times too low. The layer's copies are spectators, and whatever the equation names is added to them. Every structure has that same count, which stay whole on the slab but are arranged anew, and its energy is taken against the layer alone, as its own search arranged it, which needn't be the lowest way. What is added can squeeze the spectators into the rest of a small cell, which can cost more than on a wide face at this coverage. Only a metal atom that is added, bare or in a complex, may bond to spectators, and not if one of its ligands is their like. Any other bond to one counts as another species, and so as another step. Whether such a layer would form, or last at a process's temperature, isn't tested here. Each reactant and product is at its lowest found, in a cell of its own with the whole layer. But AlH3(N(CH3)3)* was sought by landing the free molecule, so a lower form may lie behind a barrier. A path may pass through such a form, and the values still count from the given one.", "the_layer_alone_in_rev-vdW-DF2": {"copies_by_their_bonds": {"N to 1 Al; O to 1 Al and 1 Ni": 2, "N to 1 Al; O to 1 Al": 1, "O to 2 Al": 1}}, "search": "The learned potential PET-MAD began 18 scans and 40 guesses with the bonds half made, tried tops in 96 further arrangements of the spectators, and refined the lowest. Another search began from a low pose of AlH3(N(CH3)3)* that DFT had relaxed, and DFT also tried pulling that apart. DFT tried only the lowest few paths, and a lower one may exist. Moves between sites, of the spectators too, are taken to be faster than the step.", "known_errors": ["Against 15 barriers of small molecules on Ru, Rh, Ir and NiAl, derived from measurements (three are those of functionals that match molecular beams, one of them RPBE), the mean absolute error was 0.41 eV (46% of the mean size) in rev-vdW-DF2, 0.50 (55%) in r²SCAN+rVV10, 0.35 (39%) in optB88-vdW and 0.16 (18%) in RPBE. On average rev-vdW-DF2 put the 7 from the gas 0.56 eV (77%) too low, the 5 splittings on the surface 0.29 eV (31%) too low and the 3 recombinations 0.28 eV (22%) too high. In rev-vdW-DF2, 29 differences between them of over 0.2 eV (0.87 on average) were 58% off, and 86% had the right sign. So rev-vdW-DF2 missed our pass mark (0.2 eV and 25%, with differences under 50% off and 85% right in sign). RPBE met it. Trends between faces are barely tested. No measured case had a halogen, a precursor or a large ligand, or was on Mo or a silicide.", "In all 26 whole reactions that were checked against tabulated enthalpies (of metal halides, carbonyls and RuO₄), all four methods put the way from the gaseous precursor to the film too far uphill, by a mean 1.6 to 1.9 eV a molecule (47% to 57% of the mean size). Their spread doesn't show this error, and how it's shared among the steps is unknown.", "That check is of clean faces. Among spectators only two values were checked, water's binding among O on Ru and CO's barrier to burning among O on Rh (with 0.44 of a layer, against the measured 0.5), and the mean absolute error was 0.18 eV (20% of the mean size) in rev-vdW-DF2, 0.33 (37%) in r²SCAN+rVV10, 0.18 (21%) in optB88-vdW and 0.27 (30%) in RPBE. These are too few for a pass.", "A lower arrangement may exist. A fragment that is no step's reactant has seldom had such a start.", "It found one for 1 of the 2 that had none.", "In 14 random cases with no spin in the narrower cells, VASP's r²SCAN+rVV10 gave the saddles' heights over their two ends within 0.008 eV of this program's on average (1.0% of their mean size), and 0.04 eV at worst."], "outcome": "The top is a saddle that was converged on DFT's forces, with a negative curvature along its mode. DFT relaxations from its two sides gave the structures before and after it. Those could stop at 0.05 eV/Å, so either may be a shelf and no true minimum.", "top_above_the_reactants_eV": {"covered": {"rev-vdW-DF2": 0.88, "r²SCAN+rVV10": 0.77, "optB88-vdW": 0.98, "RPBE": 1.43, "range": "0.66 eV, 65% of their mean size (0.21 eV without RPBE)"}}, "top_above_the_free_molecule_eV": {"covered": {"rev-vdW-DF2": -0.85, "r²SCAN+rVV10": -1.31, "optB88-vdW": -0.8, "RPBE": 0.45, "range": "1.76 eV, 206% of their mean size (0.51 eV without RPBE)", "signs": "differ, but only by RPBE's"}}, "rates": {"about": "By transition-state theory, at kT/h over the highest in free energy of the top and the two sides, with no tunnelling, diffusion or count of equivalent paths. Where two fragments meet, a constant is per site, and is to be multiplied by both coverages. The adsorbate's atoms vibrate harmonically on a rigid slab, with imaginary modes and those under 50 cm⁻¹ raised to that, which understates the entropy of what is loosely bound. They leave out the layer's own vibrations and the entropy of its arrangements. The products apart have no energy here, so no rise to them is counted.", "°C": [200, 300, 400], "forward": {"rev-vdW-DF2_zero_point_change_to_the_top_eV": -0.03, "rev-vdW-DF2_prefactor_over_the_top_at_300_°C_per_s": "4.6e+12", "log10_rate_constant_per_s": {"rev-vdW-DF2": [3.6, 5.2, 6.3], "r²SCAN+rVV10": [4.7, 6.1, 7.1], "optB88-vdW": [2.5, 4.3, 5.6], "RPBE": [-2.3, 0.3, 2.1], "range": [7.0, 5.8, 5.0], "range_without_RPBE": [2.2, 1.8, 1.5]}}, "from_the_gas": {"about": "Of an ideal gas that is trapped at every collision, and then either leaves or takes this step, on 15 sites a nm². It assumes a free way to where the path begins, which may be a ready hole in the layer, so the real chance may be orders of magnitude lower.", "collisions_per_site_and_s_at_10_Pa": [8600.0, 7800.0, 7200.0], "log10_chance_per_collision_if_the_way_in_is_free": {"rev-vdW-DF2": [0.0, -0.1, -0.3], "r²SCAN+rVV10": [0.0, 0.0, 0.0], "optB88-vdW": [0.0, -0.1, -0.6], "RPBE": [-11.5, -10.5, -9.8], "range": [11.5, 10.5, 9.8], "range_without_RPBE": [0.0, 0.1, 0.6]}}}, "in_rev-vdW-DF2": {"apart": {"AlH3(N(CH3)3)*": "Al to 2 Al and 2 Ni; H to 1 Ni (×2); H to 1 Al"}, "along_the_path": {"before": {"eV_against_the_top_on_the_structures_mesh": -0.13, "parting_Al1–N6_Å": 2.27, "bonded": "Al to 2 Al and 2 Ni; H to 1 Ni (×2); H to 1 Al; Al to a spectator's O"}, "top": {"eV_against_the_top_on_the_structures_mesh": 0.0, "parting_Al1–N6_Å": 2.9, "bonded": "Al to 2 Al and 2 Ni; H to 1 Ni (×2); H to 1 Al; Al to a spectator's O"}, "after": {"eV_against_the_top_on_the_structures_mesh": -0.83, "parting_Al1–N6_Å": 4.54, "bonded": "Al to 2 Al and 2 Ni; H to 1 Ni (×2); Al to a spectator's O"}}, "at_the_top": {"bonds_to_the_slab_Å": {"Al1–Ni(s)": [2.43, 2.45], "Al1–Al(s)": [2.7, 2.77], "H15–Ni(s)": [1.56], "H16–Ni(s)": [1.57], "H17–Al(s)": [1.91]}, "own_bonds_Å": {"C2–N6": 1.47, "N6–C7": 1.46, "N6–C11": 1.47, "Al1–H15": 1.79, "Al1–H16": 1.82, "Al1–H17": 1.69}, "bader_charge_e": 0.42, "bader_charges_e": {"Al1": 2.21, "C2": 0.32, "N6": -0.98, "C7": 0.32, "C11": 0.31}, "work_function_eV": {"the_layer_alone": 2.76, "with_it": 2.68}, "wavenumbers_cm-1": "13i 91 100 115 158 168 228 245 253 278 310 411 414 433 446 477 552 697 793 828 1006 1013 1015 1032 1079 1083 1091 1178 1238 1245 1389 1391 1424 1426 1430 1438 1449 1454 1458 1486 1536 1572 2845 2850 2858 2990 3002 3016 3051 3077 3082", "to_the_nearest_spectators_Å": ["Al1–O(l) 1.82", "H17–H(l) 1.92", "H13–H(l) 2.40"]}}, "notes": ["Some of the clean face's values are from a cell of another width.", "The clean face's top is no saddle."], "doubts": ["The barrier to getting through the layer from the gas has no estimate here, and may be what limits this step."], "run_times": ["a search for a fragment's layers with the learned potential PET-MAD (283 atoms): 6,608 s on 16 vCPUs (AMD EPYC).", "anneals by molecular dynamics, and relaxations with a learned potential, and not DFT (188 atoms): 114 s on one shared H100.", "relaxations with a learned potential, and not DFT (188 atoms): 2 s on one shared H100.", "rev-vdW-DF2 relaxation of a slab in our DFT code, 5 runs (188 atoms): 220 to 468 s each on 16 vCPUs (AMD EPYC, Intel Xeon).", "rev-vdW-DF2 single point on a slab in our DFT code, with a search for lower electronic states, 2 runs (188 atoms): 56 to 491 s each on 16 vCPUs (AMD EPYC).", "a search for a fragment's poses with the learned potential PET-MAD (129 atoms): 1,494 s on 16 vCPUs (Intel Xeon).", "a search for a step's saddles with the learned potential PET-MAD, 3 runs (129 to 205 atoms): 1,323 to 5,739 s each on 16 vCPUs (Intel Xeon).", "a search for a fragment's poses among spectators with the learned potential PET-MAD (205 atoms): 3,043 s on 16 vCPUs (Intel Xeon).", "rev-vdW-DF2 search for a saddle and its ends in our DFT code, with the learned potential PET-MAD choosing the steps, 3 runs (205 atoms): 1,414 to 1,994 s each on 16 vCPUs (AMD EPYC, Intel Xeon).", "r²SCAN+rVV10 single point on a slab in our DFT code, with a search for lower electronic states (188 atoms): 586 s on 16 vCPUs (AMD EPYC).", "optB88-vdW single point on a slab in our DFT code, with a search for lower electronic states (188 atoms): 96 s on 16 vCPUs (AMD EPYC).", "RPBE single point on a slab in our DFT code, with a search for lower electronic states (188 atoms): 74 s on 16 vCPUs (AMD EPYC).", "rev-vdW-DF2 single point on a slab in our DFT code, with a search for lower electronic states (205 atoms): 246 s on 32 vCPUs (AMD EPYC).", "r²SCAN+rVV10 single point on a slab in our DFT code, with a search for lower electronic states (205 atoms): 152 s on 32 vCPUs (AMD EPYC).", "optB88-vdW single point on a slab in our DFT code, with a search for lower electronic states (205 atoms): 148 s on 32 vCPUs (Intel Xeon).", "RPBE single point on a slab in our DFT code, with a search for lower electronic states (205 atoms): 46 s on 32 vCPUs (AMD EPYC).", "rev-vdW-DF2 force constants of an adsorbate by finite differences in our DFT code, 3 runs (205 atoms): 1,601 to 1,921 s each on 16 vCPUs (Intel Xeon)."]}